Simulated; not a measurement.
{"formula": "Cu3PSe2S2", "space_group": "Pmn2_1", "property": "surface energy and band edges", "of": {"face": "(0 1 0)", "termination": "Cu2S2, with CuPSe at 1.06 Å beneath it as cut"}, "method": {"name": "r²SCAN on a slab, with HSE06 for the band edges that are marked so", "program": "dft", "known_error": "In our tests on ten faces, ionisation energies were on average 0.4 eV off in HSE06 and 0.8 in r²SCAN, and up to 1.1 and 1.7 too low (MgO), and seven faces' affinities 0.3 and 0.4 eV off on average, and up to 0.9 and 1.2; the surface energy is untested."}, "notes": ["The cut breaks 8.7 Cu–S (2.27 Å) bonds per nm², for the two new faces together.", "The slab is bare and stoichiometric. A learned potential (PET-OMat) chose its cut and starting positions, from which r²SCAN relaxed it, with its middle held. A reconstruction may have been missed.", "The remaining notes are on the crystal's structure and ground state.", "r²SCAN puts Cu's and Ag's filled d levels too high, so such a compound's gap is typically 0.6 to 1.1 eV too narrow, and can close."], "structure": {"cell": {"a": 7.371, "b": 6.509, "c": 6.238}, "sites": [["Cu", "2a", 0, 0.1721, 0], ["Cu", "4b", 0.2476, 0.3406, 0.4621], ["P", "2a", 0, 0.8188, 0.492], ["Se", "2a", 0, 0.1435, 0.6127], ["Se", "2a", 0, 0.8241, 0.1311], ["S", "4b", 0.2348, 0.6623, 0.6016]], "relaxed_in": "r²SCAN", "starting_structure": "a calculated one from the Materials Project", "slab": {"atoms": 48, "thickness_A": 19.5, "surface_cell": {"a": 6.24, "b": 7.37, "gamma": 90.0}}}, "values": {"surface_energy_J_per_m2": 0.3, "ionisation_energy_eV": 4.94, "electron_affinity_eV": 4.13, "ionisation_energy_hse06_eV": 5.43, "electron_affinity_hse06_eV": 3.85, "gap_at_face_eV": 0.81, "tensile_surface_stress_averaged_over_directions_N_per_m": -0.1, "outer_atoms_move_out_from_slab_middle_A": {"S": 0.08, "Cu": -0.67}}, "ground_state": {"method": "r²SCAN", "program": "dft", "energy_above_hull_meV_per_atom": 19, "magnetic_order": "none"}, "run_times": {"this_property": ["The learned potential PET-OMat, first guess at the structure, which DFT may not use (16 atoms): 7 s on 4 vCPUs (AMD EPYC).", "The learned potential PET-OMat, screening and relaxations of candidate slabs, 3 runs (at most 128 atoms): from 42 s (1 face) to 6.1 min (14 faces) on 16 vCPUs, summing to 8.8 min.", "r²SCAN relaxation in a fixed cell, 9 runs (cell with vacuum): from 27 s (32 atoms, 12 k-points, 6 steps) to 2.5 min (48 atoms, 36 k-points, 7 steps) on 16 vCPUs (AMD EPYC), summing to 10 min.", "r²SCAN single point, 16 runs: from 18 s (48 atoms, 6 k-points, cell with vacuum) to 6.5 min (96 atoms, 45 k-points, cell with vacuum) on 16 vCPUs (AMD EPYC), summing to 22 min.", "r²SCAN single point, 6 runs: from 29 s (16 atoms, 5×5×5 k-mesh) to 65 s (32 atoms, 20 k-points, cell with vacuum) on 4 vCPUs (AMD EPYC), summing to 3.9 min.", "r²SCAN single point with band energies, 3 runs (cell with vacuum): from 52 s (48 atoms, 20 k-points, bands at 16 k-points) to 2.3 min (80 atoms, 15 k-points, bands at 14 k-points) on 16 vCPUs (AMD EPYC), summing to 4.7 min.", "r²SCAN single point with band energies, 2 runs (16 atoms, bands at 1 k-point): 20 s (54 k-points) and 22 s (64 k-points) on 4 vCPUs (AMD EPYC).", "HSE06 single point with band energies (16 atoms, 54 k-points, bands at 3 k-points): 57 s on 16 vCPUs (AMD EPYC).", "HSE06 single point, 4 runs (cell with vacuum): from 79 s (32 atoms, 9 k-points) to 3.7 min (32 atoms, 16 k-points) on 16 vCPUs (AMD EPYC), summing to 8.8 min.", "Together these used 15 vCPU-hours.", "These runs were for 5 cuts of its faces together."]}}